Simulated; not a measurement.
{"formula": "ZnGe2Br6", "space_group": "C2/c", "property": "spin–orbit splittings at the band edges", "method": {"name": "r²SCAN with spin–orbit coupling", "program": "dft", "known_error": "In our tests on 11 semiconductors with no atom heavier than tellurium, r²SCAN's split-off energies were typically 5% under the measured ones (in Carrier and Wei, arXiv:cond-mat/0403409), while its gaps are usually too narrow, and its spin splittings have had only one test against measurement (Sakano et al., arXiv:1205.3005)."}, "notes": ["The bands, and so the gap, were made self-consistent with spin–orbit coupling, with no atom moved.", "The crystal has an inversion, which with time reversal keeps every level twofold, so no band's spins are split.", "Coordinates of k are in the reciprocal axes of the conventional cell.", "The remaining notes are on the crystal's structure and ground state.", "The gap of a halide in r²SCAN+rVV10 is typically 25 to 35% too narrow, by our tests."], "structure": {"cell": {"a": 12.418, "b": 17.17, "c": 5.78, "beta": 118.98}, "sites": [["Zn", "4e", 0, 0.1814, 0.25], ["Ge", "8f", 0.1457, 0.4025, 0.1716], ["Br", "8f", 0.1159, 0.0925, 0.6172], ["Br", "8f", 0.1319, 0.2518, 0.1265], ["Br", "8f", 0.1439, 0.4111, 0.6031]], "relaxed_in": "r²SCAN+rVV10", "starting_structure": "a calculated one from the Alexandria database"}, "values": {"r²SCAN_gap_without_the_coupling_eV": 2.49, "r²SCAN_gap_with_the_coupling_eV": 2.47, "valence_top_at": "near k = (0.58, 0, −0.54)", "conduction_bottom_at": "near k = (0.5, 0.38, −0.51)", "valence_spin_splitting_meV": 0, "valence_spin_splitting_coefficient_α_eV_Å": 0, "conduction_spin_splitting_meV": 0, "conduction_spin_splitting_coefficient_α_eV_Å": 0}, "ground_state": {"method": "r²SCAN+rVV10", "program": "dft", "energy_above_hull_meV_per_atom": 26, "magnetic_order": "none"}, "notes_on_the_results": {"notes": ["Without the coupling, neither edge is a threefold level that lies clear of the other bands, so no split-off energy is given."]}, "run_times": {"this_property": ["r²SCAN single point (18 atoms, 24 k-points): 10 s on 4 vCPUs (Intel Xeon).", "r²SCAN single point (18 atoms, 72 k-points): 12 s on 16 vCPUs (Intel Xeon).", "r²SCAN single point with band energies, 4 runs (18 atoms, 24 k-points): from 13 s (bands at 26 k-points) to 21 s (bands at 51 k-points) on 16 vCPUs (Intel Xeon), summing to 67 s.", "r²SCAN+SOC single point with band energies (18 atoms, 24 k-points, with a search for the band edges over many further k-points): 1.7 min on 16 vCPUs (Intel Xeon).", "Together these used 48 vCPU-minutes."]}}